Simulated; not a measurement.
{"formula": "La2PdPt3Zn4", "space_group": "P-4m2", "property": "optical response and colour of a metal", "method": {"name": "r²SCAN", "program": "dft", "known_error": "In our tests on 21 metals, its reflectance near 633 nm missed the measured one by 4 percentage points in the median, but by 19 to 28 in copper, TiN and AuAl₂, and in an earlier test by 38 in VN."}, "notes": ["The spectrum is that of independent particles, without local fields or spin–orbit coupling. The free electrons' damping isn't calculated, but taken as 0.1 eV. The transitions between bands are smeared by 0.1 eV, and their lifetimes, which would smooth peaks and dips, are left out.", "A reflectance is a flat surface's at normal incidence, and the colour is that of its mirror reflection in daylight. They and ε are means over polarisations. The film is free-standing and has that mean ε, and the sunlight is AM1.5G. The sphere is far smaller than the wavelength, and a value for a range is a mean over photon energy. The dip is the lowest clear local minimum from 390 to 750 nm, and its place is only rough.", "r²SCAN misplaces the f levels of La, so the transitions from or to them are unreliable.", "The lowest plasmon is taken as the first energy at which ε₁ rises through zero with an ε₂ under 2, or under 5 if that zero is sharp. The strongest peak of energy loss can lie far higher. Over 8 eV ε₁ often grazes zero, so the plasmon can be many eV wide, and another zero could have counted. Its energy hasn't been tested against measurement."], "values": {"unscreened_plasma_energy_of_free_electrons_eV": 4.3, "least_unscreened_plasma_energy_over_polarisations_eV": 3.74, "polarisation_of_plasmon_and_onset": "across c", "lowest_plasmon_eV": 10.93, "interband_onset_eV": null, "reflectance_percent": {"450 nm": 47, "550 nm": 47, "633 nm": 58, "650 nm": 60}, "permittivity_at_633_nm": {"ε1": -6.1, "ε2": 13}, "dip_in_reflectance": {"wavelength_nm": 400, "reflectance_percent": 44}, "interband_ε2": {"0.5 eV": 83, "0.75 eV": 65, "1 eV": 39, "1.25 eV": 26, "1.5 eV": 20, "2 eV": 12, "3 eV": 10, "5 eV": 5.5}, "plasmonic_quality_−ε1/ε2_at_633_nm": 0.47, "colour_CIELAB": {"L*": 76, "a*": 7, "b*": 4, "C*": 8}, "sunlight_absorbed_by_an_opaque_piece_percent": 38, "daylight_through_a_10_nm_film_percent": 35, "width_of_hyperbolic_range_eV": 0.0, "absorption_of_a_small_sphere_in_water_um2_per_um3": {"400 to 700 nm": 21, "700 to 1350 nm": 5.2}, "mean_interband_ε2_from_800_to_2500_nm": 45}, "structure": {"cell": {"a": 4.236, "c": 10.705}, "sites": [["La", "2g", 0, 0.5, 0.2475], ["Pd", "1a", 0, 0, 0], ["Pt", "1b", 0.5, 0.5, 0], ["Pt", "2g", 0, 0.5, 0.6375], ["Zn", "1c", 0.5, 0.5, 0.5], ["Zn", "1d", 0, 0, 0.5], ["Zn", "2g", 0, 0.5, 0.8723]], "relaxed_in": "r²SCAN", "starting_structure": "a calculated one from the Alexandria database"}, "ground_state": {"method": "r²SCAN", "program": "dft", "energy_above_hull_meV_per_atom": 26, "magnetic_order": "none"}, "notes_on_the_results": {"notes": ["The free electrons' plasma energy is 4.30 eV (4.6 across c and 3.7 along c). The plasmon is given for light polarised across c, where the crystal conducts best. That polarisation's ε₁ first rises through zero at 2.30 eV, but with an ε₂ of 12 that is too damped to count as a plasmon. The lowest zero that is sharp, or has little loss, is the plasmon at 10.93 eV.", "For light polarised across c, the ε₂ of the transitions between bands is already over 1 at 0.3 eV, the lowest energy that is looked at, so no onset is given. A clear window, in which it stays under 1 just above the plasmon, is looked for only where the plasmon lies under 5 eV.", "At 633 nm, depending on the polarisation, it reflects 57% across c and 60% along c, a contrast of 3 points.", "The absorption of a small sphere of it in water has no strong, clear peak between 0.5 and 5 eV, but rises to 95 μm² per μm³ by 5 eV. The sphere's plasmon needs ε₁ near −3.5 and a small ε₂.", "From 2.61 eV to 3.70 eV, ε₁ is negative for one polarisation and positive for another, and that is the widest of several such stretches. But to count as hyperbolic it has to be larger in size than ε₂ in both, and no such range is 0.05 eV wide. Within that stretch it comes nearest at 2.89 eV, where ε is −3.3 + 12i across c and 2.4 + 8.5i along c."]}, "run_times": {"this_property": ["r²SCAN single point with independent-particle optics (10 atoms, 300 k-points, 75-point k-mesh for the optics, 175 bands, k·p interpolation between the k-points): 2.4 min on 4 vCPUs (AMD EPYC)."]}}